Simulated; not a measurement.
{"formula": "MnPd14Pt", "space_group": "Amm2", "property": "magnetic ground state among collinear orders", "method": {"name": "r²SCAN", "program": "dft", "known_error": "On metals of V to Ni other than oxides and halides in our tests, it told rightly whether a magnet has a net moment or is an antiferromagnet in 82 of 96, made strong magnets' net moments 14% too large on average, and gave moments to 13 of 22 that have no magnetic order. Its competing phases and elements may have used any of our builds. Put on one zero, their energies agreed within 0.13 meV per atom in nine of ten, but about one magnetic run in fifty ended in another state."}, "notes": ["The moments are spins alone, and a site's is that within a sphere whose radius is about 0.4 of its atom's shortest bond.", "A label such as Pd1 counts that element's sites, in the structure's order.", "The values with spin–orbit coupling rest on a further run, with no atom moved and the spins started along c. All the others leave it out.", "Moments that are too large can reverse the polarisation's sign, as they do in iron.", "In our tests r²SCAN made most magnetic metals' net moments too large, a few by over half. A weak moment can be several times too large, and even a large one may not be real."], "caution": "Some of these results are doubtful; see the notes after them.", "structure": {"cell": {"a": 9.083, "b": 5.521, "c": 9.562}, "sites": [["Mn", "2a", 0, 0, 0], ["Pd", "2b", 0.5, 0, 0.1661], ["Pd", "2b", 0.5, 0, 0.666], ["Pd", "4c", 0.2491, 0, 0.8342], ["Pd", "4c", 0.2496, 0, 0.3336], ["Pd", "4d", 0, 0.2499, 0.2512], ["Pd", "4e", 0.5, 0.2497, 0.9163], ["Pd", "8f", 0.2472, 0.2489, 0.0827], ["Pt", "2a", 0, 0, 0.4997]], "relaxed_in": "r²SCAN", "starting_structure": "a calculated one from the Alexandria database"}, "values": {"magnetic_order": "ferromagnetic", "kind_of_order_is_decided_in_this_method": true, "net_moment_μB_per_formula_unit": 10.07, "magnetisation_T": 0.49, "site_moments_μB": {"Mn": 4.22, "Pd1": 0.42, "Pd2": 0.35, "Pd3": 0.4, "Pd4": 0.4, "Pd5": 0.37, "Pd6": 0.43, "Pd7": 0.39, "Pt": 0.46}, "spin_polarisation_at_fermi_level_percent": -67, "with_spin_orbit": {"sizes_of_spin_moments_μB": {"Mn": 4.21, "Pd": 0.36, "Pt": 0.4}, "net_spin_moment_μB_per_formula_unit": 9.43}, "without_it_on_the_same_k_points": {"sizes_of_spin_moments_μB": {"Mn": 4.21, "Pd": 0.38, "Pt": 0.45}, "net_spin_moment_μB_per_formula_unit": 9.85}, "list_of_orders": [{"order": "parallel spins", "energy_meV_per_magnetic_atom": 0}, {"order": "spins opposed in 2/3 of the Mn–Mn pairs at 5.52 Å and all at 9.08 Å", "energy_meV_per_magnetic_atom": 36}, {"order": "spins opposed in 2/3 of the Mn–Mn pairs at 5.52 Å and none at 9.08 Å", "energy_meV_per_magnetic_atom": 46}, {"order": "spins opposed in 1/3 of the Mn–Mn pairs at 5.52 Å and all at 9.08 Å", "energy_meV_per_magnetic_atom": 51}]}, "ground_state": {"method": "r²SCAN", "program": "dft", "energy_above_hull_meV_per_atom": 15}, "notes_on_the_results": {"notes": ["By their coarse meshes of k-points, the list's energies can be several meV off.", "The polarisation is averaged over about 0.1 eV, and is negative since it favours the minority spin.", "This is the lowest state found from eight collinear starts. The list's distances and energies, per Mn, are from rougher runs with fewer k-points, on the structure relaxed from parallel spins. With the two compared states relaxed and with the full k-points, the best other state lies 37 meV per Mn higher. The list leaves out further states, from +44 up."]}}